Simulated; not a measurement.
{"material": "amorphous Al₀.₆Hf₀.₄O₁.₇ on 4H-SiC", "family": "amorphous insulators on GaN and silicon carbide", "design": {"channel": "4H-SiC", "host": "Al", "guest": "Hf", "share": 0.4, "nitrogen": 0}, "what": "one periodic stack of amorphous Al₀.₆Hf₀.₄O₁.₇ and 4H-SiC(0001), with two interfaces", "formula": "Al24Hf16C120H24O80Si120", "method": "Quenched from the melt with the learned potential PET-MAD, and partly relaxed in r²SCAN with the channel's inner planes held. The barriers use this stack's line-up, HSE06 edges for the channel, and dielectric-dependent PBE0 edges for the vibrating glass. The channel is two mirrored halves, whose backs are capped with hydrogen and face each other across a gap.", "check_against_measurements": {"summary": "Barriers for holes were compared with 18 photoemission values from three groups, mostly of simple oxides on GaN. A change of insulator within one group's values was 0.63 eV off, against 1.03 eV for predicting no change, but among the metal oxides alone it was hardly better than predicting no change. Barriers for electrons failed the same check (1.6 eV off, no better than no change), and oxynitrides, the interface's own dipole and the other properties are unchecked.", "properties": {"barrier for holes": {"bar": "missed, with an error in a change of 0.63 eV, where 0.5 was allowed and predicting no change gives 1.03", "least_change_taken_as_resolved": "0.65 eV"}}, "failed": {"barrier for electrons": "an error in a change of 1.63 eV, against a bar of 0.50 and 1.60 for predicting no change"}}, "known_limit": "Against 12 measured cases on GaN and SiC, ten of this method's conduction edges were within about 0.8 eV, as often high as low. MgO's was about 3 eV too low, and that of an oxide of Al and Ti 1.5 eV too high. So a change in the barrier for electrons between insulators was no better than predicting none.", "caveats": ["By our own rule, a cell is partly crystallised if its cations' strongest Bragg peak is over half a perfect crystal's. Glassy ones have 0.15 to 0.4 of it, and some lie between.", "The hybrid's gaps of these glasses can miss those of real films by about 2 eV either way. Silica's is 9.9 eV against a measured 8.9 (Afanas'ev and Stesmans, 2000), and MgO's barriers on GaN are 2.3 eV for holes and 0.1 for electrons, against a measured 1.2 and 2.8 (Supardan and colleagues, 2019)."], "against_photoemission": "This very pair wasn't compared. In the check's Al₂Hf₂O₇ on 4H-SiC, the insulator's conduction edge over the channel's valence edge is 0.24 eV below one group's measured value, and the barrier for holes is 1.01 eV above one group's measured value. This design may miss by another amount.", "quench_ps": 13.8, "partly_crystallised": false, "strongest_bragg_peak_of_the_cations": 0.208, "barriers_ev": {"electrons": 1.059, "holes": 2.616}, "r2scan_gap_at_one_k_point_ev": 3.014, "largest_force_left_ev_angstrom": 0.126, "structure_from_learned_potential": {"lattice_angstrom": [[9.228, 5.328, 0.0], [-9.228, 5.328, 0.0], [0.0, 0.0, 44.314]], "sites_fractional": [["Si", 0.9932, 0.4954, 0.6165], ["Si", 0.1604, 0.8297, 0.6198], ["Si", 0.9956, 0.9977, 0.6185], ["Si", 0.1624, 0.3334, 0.6179], ["Si", 0.3279, 0.6643, 0.6198], ["Si", 0.3259, 0.1622, 0.6177], ["Si", 0.4954, 0.4976, 0.6169], ["Si", 0.6576, 0.8303, 0.6192], ["Si", 0.4909, 0.9925, 0.6209], ["Si", 0.6612, 0.3296, 0.6191], ["Si", 0.8283, 0.6617, 0.6188], ["Si", 0.8301, 0.1641, 0.6194], ["C", 0.1621, 0.6647, 0.6048], ["C", 0.3286, 0.9962, 0.605], ["C", 0.1612, 0.1652, 0.6039], ["C", 0.3285, 0.499, 0.6043], ["C", 0.4943, 0.8307, 0.6048], ["C", 0.4946, 0.3292, 0.6043], ["C", 0.6637, 0.6669, 0.6046], ["C", 0.8275, 0.9959, 0.6053], ["C", 0.6607, 0.1607, 0.606], ["C", 0.8269, 0.4963, 0.6037], ["C", 0.9953, 0.8308, 0.6051], ["C", 0.995, 0.3291, 0.6036], ["Si", 0.1663, 0.6669, 0.562], ["Si", 0.3328, 0.9991, 0.5621], ["Si", 0.1657, 0.1664, 0.5614], ["Si", 0.3322, 0.5, 0.5616], ["Si", 0.4991, 0.8332, 0.562], ["Si", 0.4991, 0.3323, 0.5617], ["Si", 0.6666, 0.6674, 0.5618], ["Si", 0.8321, 0.9992, 0.562], ["Si", 0.6653, 0.1652, 0.5625], ["Si", 0.832, 0.4994, 0.5615], ["Si", 0.9994, 0.8329, 0.562], ["Si", 0.999, 0.3322, 0.5613], ["C", 0.1667, 0.5, 0.5475], ["C", 0.3333, 0.8333, 0.5475], ["C", 0.1667, 1.0, 0.5475], ["C", 0.3333, 0.3333, 0.5475], ["C", 0.5, 0.6667, 0.5475], ["C", 0.5, 0.1667, 0.5475], ["C", 0.6667, 0.5, 0.5475], ["C", 0.8333, 0.8333, 0.5475], ["C", 0.6667, 1.0, 0.5475], ["C", 0.8333, 0.3333, 0.5475], ["C", 0.0, 0.6667, 0.5475], ["C", 0.0, 0.1667, 0.5475], ["Si", 0.1667, 0.5, 0.5048], ["Si", 0.3333, 0.8333, 0.5048], ["Si", 0.1667, 1.0, 0.5048], ["Si", 0.3333, 0.3333, 0.5048], ["Si", 0.5, 0.6667, 0.5048], ["Si", 0.5, 0.1667, 0.5048], ["Si", 0.6667, 0.5, 0.5048], ["Si", 0.8333, 0.8333, 0.5048], ["Si", 0.6667, 1.0, 0.5048], ["Si", 0.8333, 0.3333, 0.5048], ["Si", 0.0, 0.6667, 0.5048], ["Si", 0.0, 0.1667, 0.5048], ["C", 0.1667, 0.6667, 0.4905], ["C", 0.3333, 0.0, 0.4905], ["C", 0.1667, 0.1667, 0.4905], ["C", 0.3333, 0.5, 0.4905], ["C", 0.5, 0.8333, 0.4905], ["C", 0.5, 0.3333, 0.4905], ["C", 0.6667, 0.6667, 0.4905], ["C", 0.8333, 0.0, 0.4905], ["C", 0.6667, 0.1667, 0.4905], ["C", 0.8333, 0.5, 0.4905], ["C", 0.0, 0.8333, 0.4905], ["C", 0.0, 0.3333, 0.4905], ["Si", 0.1667, 0.6667, 0.4479], ["Si", 0.3333, 0.0, 0.4479], ["Si", 0.1667, 0.1667, 0.4479], ["Si", 0.3333, 0.5, 0.4479], ["Si", 0.5, 0.8333, 0.4479], ["Si", 0.5, 0.3333, 0.4479], ["Si", 0.6667, 0.6667, 0.4479], ["Si", 0.8333, 0.0, 0.4479], ["Si", 0.6667, 0.1667, 0.4479], ["Si", 0.8333, 0.5, 0.4479], ["Si", 0.0, 0.8333, 0.4479], ["Si", 0.0, 0.3333, 0.4479], ["C", 1.0, 0.5, 0.4339], ["C", 0.1667, 0.8333, 0.4339], ["C", 0.0, 0.0, 0.4339], ["C", 0.1667, 0.3333, 0.4339], ["C", 0.3333, 0.6667, 0.4339], ["C", 0.3333, 0.1667, 0.4339], ["C", 0.5, 0.5, 0.4339], ["C", 0.6667, 0.8333, 0.4339], ["C", 0.5, 1.0, 0.4339], ["C", 0.6667, 0.3333, 0.4339], ["C", 0.8333, 0.6667, 0.4339], ["C", 0.8333, 0.1667, 0.4339], ["Si", 1.0, 0.5, 0.3911], ["Si", 0.1667, 0.8333, 0.3911], ["Si", 0.0, 0.0, 0.3911], ["Si", 0.1667, 0.3333, 0.3911], ["Si", 0.3333, 0.6667, 0.3911], ["Si", 0.3333, 0.1667, 0.3911], ["Si", 0.5, 0.5, 0.3911], ["Si", 0.6667, 0.8333, 0.3911], ["Si", 0.5, 1.0, 0.3911], ["Si", 0.6667, 0.3333, 0.3911], ["Si", 0.8333, 0.6667, 0.3911], ["Si", 0.8333, 0.1667, 0.3911], ["C", 0.1667, 0.6667, 0.3769], ["C", 0.3333, 0.0, 0.3769], ["C", 0.1667, 0.1667, 0.3769], ["C", 0.3333, 0.5, 0.3769], ["C", 0.5, 0.8333, 0.3769], ["C", 0.5, 0.3333, 0.3769], ["C", 0.6667, 0.6667, 0.3769], ["C", 0.8333, 0.0, 0.3769], ["C", 0.6667, 0.1667, 0.3769], ["C", 0.8333, 0.5, 0.3769], ["C", 0.0, 0.8333, 0.3769], ["C", 0.0, 0.3333, 0.3769], ["H", 0.1667, 0.6667, 0.3528], ["H", 0.3333, 0.0, 0.3528], ["H", 0.1667, 0.1667, 0.3528], ["H", 0.3333, 0.5, 0.3528], ["H", 0.5, 0.8333, 0.3528], ["H", 0.5, 0.3333, 0.3528], ["H", 0.6667, 0.6667, 0.3528], ["H", 0.8333, 0.0, 0.3528], ["H", 0.6667, 0.1667, 0.3528], ["H", 0.8333, 0.5, 0.3528], ["H", 0.0, 0.8333, 0.3528], ["H", 0.0, 0.3333, 0.3528], ["Si", 0.9952, 0.4973, 0.9992], ["Si", 0.1694, 0.8401, 0.9993], ["Si", 0.0058, 0.0054, 0.9981], ["Si", 0.17, 0.3441, 0.9979], ["Si", 0.3363, 0.6736, 0.0005], ["Si", 0.3345, 0.1681, 0.0017], ["Si", 0.4997, 0.5045, 0.0002], ["Si", 0.6745, 0.8409, 0.9984], ["Si", 0.503, 0.0013, 0.999], ["Si", 0.6682, 0.3398, 0.0022], ["Si", 0.8384, 0.6694, 0.9996], ["Si", 0.8405, 0.1702, 0.9998], ["C", 0.1647, 0.669, 0.0126], ["C", 0.3362, 0.0027, 0.0146], ["C", 0.169, 0.1734, 0.0127], ["C", 0.3347, 0.5059, 0.0141], ["C", 0.5049, 0.837, 0.014], ["C", 0.4993, 0.336, 0.015], ["C", 0.6695, 0.6702, 0.0129], ["C", 0.84, 0.0046, 0.014], ["C", 0.6703, 0.1701, 0.0127], ["C", 0.8352, 0.5027, 0.0154], ["C", 0.0037, 0.8393, 0.0134], ["C", 0.0032, 0.3373, 0.0141], ["Si", 0.1658, 0.667, 0.0562], ["Si", 0.3338, 0.0001, 0.0569], ["Si", 0.1663, 0.1679, 0.0562], ["Si", 0.3334, 0.501, 0.0567], ["Si", 0.5012, 0.8339, 0.0565], ["Si", 0.4997, 0.3338, 0.0573], ["Si", 0.6671, 0.6675, 0.0561], ["Si", 0.8348, 0.0006, 0.0565], ["Si", 0.6673, 0.1668, 0.0563], ["Si", 0.834, 0.5006, 0.0573], ["Si", 0.0006, 0.8346, 0.0563], ["Si", 0.0007, 0.3341, 0.0566], ["C", 0.1667, 0.5, 0.0709], ["C", 0.3333, 0.8333, 0.0709], ["C", 0.1667, 1.0, 0.0709], ["C", 0.3333, 0.3333, 0.0709], ["C", 0.5, 0.6667, 0.0709], ["C", 0.5, 0.1667, 0.0709], ["C", 0.6667, 0.5, 0.0709], ["C", 0.8333, 0.8333, 0.0709], ["C", 0.6667, 1.0, 0.0709], ["C", 0.8333, 0.3333, 0.0709], ["C", 0.0, 0.6667, 0.0709], ["C", 0.0, 0.1667, 0.0709], ["Si", 0.1667, 0.5, 0.1136], ["Si", 0.3333, 0.8333, 0.1136], ["Si", 0.1667, 1.0, 0.1136], ["Si", 0.3333, 0.3333, 0.1136], ["Si", 0.5, 0.6667, 0.1136], ["Si", 0.5, 0.1667, 0.1136], ["Si", 0.6667, 0.5, 0.1136], ["Si", 0.8333, 0.8333, 0.1136], ["Si", 0.6667, 1.0, 0.1136], ["Si", 0.8333, 0.3333, 0.1136], ["Si", 0.0, 0.6667, 0.1136], ["Si", 0.0, 0.1667, 0.1136], ["C", 0.1667, 0.6667, 0.1279], ["C", 0.3333, 0.0, 0.1279], ["C", 0.1667, 0.1667, 0.1279], ["C", 0.3333, 0.5, 0.1279], ["C", 0.5, 0.8333, 0.1279], ["C", 0.5, 0.3333, 0.1279], ["C", 0.6667, 0.6667, 0.1279], ["C", 0.8333, 0.0, 0.1279], ["C", 0.6667, 0.1667, 0.1279], ["C", 0.8333, 0.5, 0.1279], ["C", 0.0, 0.8333, 0.1279], ["C", 0.0, 0.3333, 0.1279], ["Si", 0.1667, 0.6667, 0.1705], ["Si", 0.3333, 0.0, 0.1705], ["Si", 0.1667, 0.1667, 0.1705], ["Si", 0.3333, 0.5, 0.1705], ["Si", 0.5, 0.8333, 0.1705], ["Si", 0.5, 0.3333, 0.1705], ["Si", 0.6667, 0.6667, 0.1705], ["Si", 0.8333, 0.0, 0.1705], ["Si", 0.6667, 0.1667, 0.1705], ["Si", 0.8333, 0.5, 0.1705], ["Si", 0.0, 0.8333, 0.1705], ["Si", 0.0, 0.3333, 0.1705], ["C", 1.0, 0.5, 0.1845], ["C", 0.1667, 0.8333, 0.1845], ["C", 0.0, 0.0, 0.1845], ["C", 0.1667, 0.3333, 0.1845], ["C", 0.3333, 0.6667, 0.1845], ["C", 0.3333, 0.1667, 0.1845], ["C", 0.5, 0.5, 0.1845], ["C", 0.6667, 0.8333, 0.1845], ["C", 0.5, 1.0, 0.1845], ["C", 0.6667, 0.3333, 0.1845], ["C", 0.8333, 0.6667, 0.1845], ["C", 0.8333, 0.1667, 0.1845], ["Si", 1.0, 0.5, 0.2273], ["Si", 0.1667, 0.8333, 0.2273], ["Si", 0.0, 0.0, 0.2273], ["Si", 0.1667, 0.3333, 0.2273], ["Si", 0.3333, 0.6667, 0.2273], ["Si", 0.3333, 0.1667, 0.2273], ["Si", 0.5, 0.5, 0.2273], ["Si", 0.6667, 0.8333, 0.2273], ["Si", 0.5, 1.0, 0.2273], ["Si", 0.6667, 0.3333, 0.2273], ["Si", 0.8333, 0.6667, 0.2273], ["Si", 0.8333, 0.1667, 0.2273], ["C", 0.1667, 0.6667, 0.2415], ["C", 0.3333, 0.0, 0.2415], ["C", 0.1667, 0.1667, 0.2415], ["C", 0.3333, 0.5, 0.2415], ["C", 0.5, 0.8333, 0.2415], ["C", 0.5, 0.3333, 0.2415], ["C", 0.6667, 0.6667, 0.2415], ["C", 0.8333, 0.0, 0.2415], ["C", 0.6667, 0.1667, 0.2415], ["C", 0.8333, 0.5, 0.2415], ["C", 0.0, 0.8333, 0.2415], ["C", 0.0, 0.3333, 0.2415], ["H", 0.1667, 0.6667, 0.2657], ["H", 0.3333, 0.0, 0.2657], ["H", 0.1667, 0.1667, 0.2657], ["H", 0.3333, 0.5, 0.2657], ["H", 0.5, 0.8333, 0.2657], ["H", 0.5, 0.3333, 0.2657], ["H", 0.6667, 0.6667, 0.2657], ["H", 0.8333, 0.0, 0.2657], ["H", 0.6667, 0.1667, 0.2657], ["H", 0.8333, 0.5, 0.2657], ["H", 0.0, 0.8333, 0.2657], ["H", 0.0, 0.3333, 0.2657], ["Al", 0.0828, 0.8511, 0.7529], ["Hf", 0.5807, 0.9681, 0.8198], ["O", 0.3215, 0.733, 0.9094], ["O", 0.8781, 0.4066, 0.7637], ["O", 0.5008, 0.5035, 0.6531], ["O", 0.0168, 0.0108, 0.9598], ["O", 0.4811, 0.4835, 0.9634], ["O", 0.1667, 0.7319, 0.7625], ["O", 0.1725, 0.3705, 0.9613], ["O", 0.6092, 0.2748, 0.7533], ["O", 0.3405, 0.1719, 0.9633], ["Al", 0.3447, 0.85, 0.9422], ["O", 0.7408, 0.8657, 0.8006], ["Hf", 0.2798, 0.0265, 0.8056], ["O", 0.2174, 0.1303, 0.708], ["O", 0.7, 0.8642, 0.9624], ["Hf", 0.3015, 0.8607, 0.8755], ["O", 0.8418, 0.1634, 0.6568], ["O", 0.9107, 0.6756, 0.7463], ["O", 0.947, 0.1779, 0.7599], ["O", 0.2256, 0.1449, 0.9041], ["O", 0.8545, 0.6577, 0.9638], ["Al", 0.6526, 0.7506, 0.8335], ["O", 0.536, 0.4817, 0.7627], ["O", 0.874, 0.1296, 0.9105], ["Hf", 0.8807, 0.3808, 0.8148], ["O", 0.0112, 0.3425, 0.8496], ["Al", 0.4047, 0.3989, 0.8146], ["Hf", 0.7367, 0.1633, 0.7505], ["O", 0.2412, 0.0008, 0.8504], ["Hf", 0.3821, 0.5356, 0.7448], ["Hf", 0.5978, 0.5927, 0.69], ["Al", 0.1058, 0.249, 0.8451], ["O", 0.9841, 0.4789, 0.6529], ["O", 0.7882, 0.2742, 0.7077], ["Hf", 0.732, 0.4925, 0.7604], ["O", 0.0825, 0.4759, 0.7978], ["O", 0.3509, 0.8822, 0.8067], ["Al", 0.084, 0.1443, 0.7324], ["Hf", 0.2727, 0.5272, 0.9284], ["O", 0.4849, 0.6835, 0.7083], ["O", 0.491, 0.9862, 0.9628], ["O", 0.3909, 0.239, 0.7974], ["O", 0.3716, 0.4614, 0.9029], ["O", 0.3218, 0.9672, 0.9147], ["O", 0.2956, 0.3181, 0.8495], ["Al", 0.0524, 0.5506, 0.7477], ["O", 0.4897, 0.9907, 0.8567], ["O", 0.0013, 0.013, 0.6562], ["O", 0.3341, 0.671, 0.6563], ["O", 0.9628, 0.4697, 0.9621], ["Hf", 0.9367, 0.0032, 0.7881], ["O", 0.1554, 0.3264, 0.6555], ["Al", 0.8582, 0.7412, 0.8933], ["O", 0.1555, 0.833, 0.6569], ["Hf", 0.9353, 0.682, 0.6956], ["Hf", 0.2844, 0.6598, 0.8065], ["O", 0.4659, 0.9677, 0.6584], ["O", 0.0732, 0.4435, 0.9079], ["O", 0.5154, 0.3102, 0.9122], ["Hf", 0.4067, 0.247, 0.742], ["O", 0.7138, 0.4932, 0.7083], ["O", 0.0092, 0.0726, 0.8613], ["O", 0.1582, 0.4606, 0.7428], ["Al", 0.1591, 0.1753, 0.673], ["O", 0.1901, 0.8644, 0.9618], ["O", 0.2979, 0.0107, 0.7569], ["O", 0.7907, 0.3439, 0.9177], ["O", 0.5675, 0.558, 0.8235], ["O", 0.557, 0.9997, 0.7696], ["O", 0.2286, 0.2765, 0.7545], ["O", 0.9945, 0.9681, 0.7472], ["O", 0.6605, 0.3636, 0.9652], ["O", 0.5771, 0.3768, 0.8614], ["O", 0.05, 0.8374, 0.8912], ["O", 0.6452, 0.837, 0.6579], ["Al", 0.9162, 0.2954, 0.9307], ["O", 0.8262, 0.6527, 0.6556], ["Al", 0.494, 0.337, 0.9493], ["O", 0.7766, 0.7059, 0.856], ["O", 0.8602, 0.1675, 0.9629], ["Al", 0.3923, 0.3234, 0.8856], ["Al", 0.3747, 0.871, 0.7535], ["O", 0.7064, 0.9303, 0.853], ["Al", 0.1226, 0.3397, 0.7775], ["O", 0.0139, 0.5454, 0.7082], ["Al", 0.4491, 0.8024, 0.6824], ["Al", 0.0377, 0.4932, 0.8715], ["Al", 0.8384, 0.0083, 0.8805], ["Al", 0.6524, 0.3089, 0.6935], ["O", 0.3084, 0.472, 0.7945], ["O", 0.3934, 0.7139, 0.7655], ["O", 0.4768, 0.7438, 0.8273], ["Hf", 0.8155, 0.9725, 0.6869], ["O", 0.7218, 0.0105, 0.7197], ["O", 0.0118, 0.1771, 0.6998], ["O", 0.4763, 0.1775, 0.7046], ["O", 0.8594, 0.4637, 0.8585], ["O", 0.6588, 0.3276, 0.6553], ["Hf", 0.2984, 0.9878, 0.6883], ["Al", 0.2176, 0.0286, 0.9366], ["Al", 0.8498, 0.9945, 0.9412], ["O", 0.7534, 0.1745, 0.8063], ["O", 0.0761, 0.1997, 0.8072], ["Al", 0.1245, 0.013, 0.8767], ["O", 0.3329, 0.686, 0.9633], ["O", 0.1796, 0.6549, 0.8528], ["Hf", 0.9781, 0.3536, 0.6852], ["O", 0.3787, 0.8706, 0.7119], ["O", 0.0694, 0.9154, 0.7952], ["O", 0.2988, 0.1472, 0.6547], ["O", 0.4301, 0.4206, 0.7125], ["O", 0.7855, 0.5679, 0.909], ["Al", 0.7036, 0.5271, 0.8398], ["O", 0.7731, 0.4943, 0.806], ["Al", 0.6907, 0.3871, 0.8923], ["O", 0.829, 0.8797, 0.9074], ["O", 0.7994, 0.7828, 0.7008], ["O", 0.1122, 0.854, 0.712], ["Al", 0.8255, 0.5015, 0.944]]}, "structure_after_r2scan": {"lattice_angstrom": [[9.228, 5.328, 0.0], [-9.228, 5.328, 0.0], [0.0, 0.0, 44.314]], "sites_fractional": [["Si", 0.996, 0.496, 0.617], ["Si", 0.1623, 0.8285, 0.6199], ["Si", 0.0004, 0.9985, 0.6182], ["Si", 0.1671, 0.3335, 0.6176], ["Si", 0.3322, 0.6645, 0.62], ["Si", 0.331, 0.1623, 0.6171], ["Si", 0.4991, 0.4981, 0.6175], ["Si", 0.6619, 0.8321, 0.6192], ["Si", 0.4944, 0.9933, 0.62], ["Si", 0.665, 0.3295, 0.6193], ["Si", 0.8306, 0.6612, 0.6188], ["Si", 0.8344, 0.1646, 0.6196], ["C", 0.1651, 0.6642, 0.6051], ["C", 0.3305, 0.9953, 0.6047], ["C", 0.1655, 0.1655, 0.6037], ["C", 0.3324, 0.4993, 0.6044], ["C", 0.4977, 0.8308, 0.6046], ["C", 0.4987, 0.3301, 0.6044], ["C", 0.6665, 0.6674, 0.6049], ["C", 0.8316, 0.9967, 0.6054], ["C", 0.6646, 0.1614, 0.606], ["C", 0.83, 0.4964, 0.6038], ["C", 0.9977, 0.8304, 0.6051], ["C", 0.9989, 0.3304, 0.604], ["Si", 0.1668, 0.6666, 0.5621], ["Si", 0.3329, 0.9987, 0.5619], ["Si", 0.1664, 0.1666, 0.5613], ["Si", 0.3329, 0.5001, 0.5617], ["Si", 0.4996, 0.8329, 0.562], ["Si", 0.4999, 0.3326, 0.5617], ["Si", 0.667, 0.6675, 0.5619], ["Si", 0.8326, 0.9991, 0.562], ["Si", 0.6662, 0.1654, 0.5625], ["Si", 0.8324, 0.4993, 0.5616], ["Si", 0.9996, 0.8326, 0.562], ["Si", 0.9996, 0.3326, 0.5615], ["C", 0.1667, 0.5, 0.5475], ["C", 0.3333, 0.8333, 0.5475], ["C", 0.1667, 1.0, 0.5475], ["C", 0.3333, 0.3333, 0.5475], ["C", 0.5, 0.6667, 0.5475], ["C", 0.5, 0.1667, 0.5475], ["C", 0.6667, 0.5, 0.5475], ["C", 0.8333, 0.8333, 0.5475], ["C", 0.6667, 1.0, 0.5475], ["C", 0.8333, 0.3333, 0.5475], ["C", 0.0, 0.6667, 0.5475], ["C", 0.0, 0.1667, 0.5475], ["Si", 0.1667, 0.5, 0.5048], ["Si", 0.3333, 0.8333, 0.5048], ["Si", 0.1667, 1.0, 0.5048], ["Si", 0.3333, 0.3333, 0.5048], ["Si", 0.5, 0.6667, 0.5048], ["Si", 0.5, 0.1667, 0.5048], ["Si", 0.6667, 0.5, 0.5048], ["Si", 0.8333, 0.8333, 0.5048], ["Si", 0.6667, 1.0, 0.5048], ["Si", 0.8333, 0.3333, 0.5048], ["Si", 0.0, 0.6667, 0.5048], ["Si", 0.0, 0.1667, 0.5048], ["C", 0.1667, 0.6667, 0.4905], ["C", 0.3333, 0.0, 0.4905], ["C", 0.1667, 0.1667, 0.4905], ["C", 0.3333, 0.5, 0.4905], ["C", 0.5, 0.8333, 0.4905], ["C", 0.5, 0.3333, 0.4905], ["C", 0.6667, 0.6667, 0.4905], ["C", 0.8333, 0.0, 0.4905], ["C", 0.6667, 0.1667, 0.4905], ["C", 0.8333, 0.5, 0.4905], ["C", 0.0, 0.8333, 0.4905], ["C", 0.0, 0.3333, 0.4905], ["Si", 0.1667, 0.6667, 0.4479], ["Si", 0.3333, 0.0, 0.4479], ["Si", 0.1667, 0.1667, 0.4479], ["Si", 0.3333, 0.5, 0.4479], ["Si", 0.5, 0.8333, 0.4479], ["Si", 0.5, 0.3333, 0.4479], ["Si", 0.6667, 0.6667, 0.4479], ["Si", 0.8333, 0.0, 0.4479], ["Si", 0.6667, 0.1667, 0.4479], ["Si", 0.8333, 0.5, 0.4479], ["Si", 0.0, 0.8333, 0.4479], ["Si", 0.0, 0.3333, 0.4479], ["C", 1.0, 0.5, 0.4339], ["C", 0.1667, 0.8333, 0.4339], ["C", 0.0, 0.0, 0.4339], ["C", 0.1667, 0.3333, 0.4339], ["C", 0.3333, 0.6667, 0.4339], ["C", 0.3333, 0.1667, 0.4339], ["C", 0.5, 0.5, 0.4339], ["C", 0.6667, 0.8333, 0.4339], ["C", 0.5, 1.0, 0.4339], ["C", 0.6667, 0.3333, 0.4339], ["C", 0.8333, 0.6667, 0.4339], ["C", 0.8333, 0.1667, 0.4339], ["Si", 1.0, 0.5, 0.3911], ["Si", 0.1667, 0.8333, 0.3911], ["Si", 0.0, 0.0, 0.3911], ["Si", 0.1667, 0.3333, 0.3911], ["Si", 0.3333, 0.6667, 0.3911], ["Si", 0.3333, 0.1667, 0.3911], ["Si", 0.5, 0.5, 0.3911], ["Si", 0.6667, 0.8333, 0.3911], ["Si", 0.5, 1.0, 0.3911], ["Si", 0.6667, 0.3333, 0.3911], ["Si", 0.8333, 0.6667, 0.3911], ["Si", 0.8333, 0.1667, 0.3911], ["C", 0.1667, 0.6667, 0.3769], ["C", 0.3333, 0.0, 0.3769], ["C", 0.1667, 0.1667, 0.3769], ["C", 0.3333, 0.5, 0.3769], ["C", 0.5, 0.8333, 0.3769], ["C", 0.5, 0.3333, 0.3769], ["C", 0.6667, 0.6667, 0.3769], ["C", 0.8333, 0.0, 0.3769], ["C", 0.6667, 0.1667, 0.3769], ["C", 0.8333, 0.5, 0.3769], ["C", 0.0, 0.8333, 0.3769], ["C", 0.0, 0.3333, 0.3769], ["H", 0.1667, 0.6667, 0.3528], ["H", 0.3333, 0.0, 0.3528], ["H", 0.1667, 0.1667, 0.3528], ["H", 0.3333, 0.5, 0.3528], ["H", 0.5, 0.8333, 0.3528], ["H", 0.5, 0.3333, 0.3528], ["H", 0.6667, 0.6667, 0.3528], ["H", 0.8333, 0.0, 0.3528], ["H", 0.6667, 0.1667, 0.3528], ["H", 0.8333, 0.5, 0.3528], ["H", 0.0, 0.8333, 0.3528], ["H", 0.0, 0.3333, 0.3528], ["Si", 0.9954, 0.4962, 0.9999], ["Si", 0.1689, 0.837, 0.9993], ["Si", 0.0034, 0.0028, 0.9982], ["Si", 0.1674, 0.3415, 0.998], ["Si", 0.3355, 0.6727, 0.0015], ["Si", 0.3316, 0.1642, 0.0006], ["Si", 0.4976, 0.5018, 0.9997], ["Si", 0.6725, 0.8397, 0.9986], ["Si", 0.5022, 0.0005, 0.9993], ["Si", 0.6669, 0.3379, 0.0019], ["Si", 0.8372, 0.6681, 0.9995], ["Si", 0.8384, 0.1686, 0.9999], ["C", 0.1638, 0.6673, 0.0132], ["C", 0.3348, 0.0009, 0.0144], ["C", 0.1678, 0.1715, 0.0123], ["C", 0.3336, 0.504, 0.0139], ["C", 0.5042, 0.8363, 0.0144], ["C", 0.4974, 0.3333, 0.0144], ["C", 0.6678, 0.6683, 0.0125], ["C", 0.8382, 0.0031, 0.0141], ["C", 0.6693, 0.1694, 0.0128], ["C", 0.8339, 0.5013, 0.0152], ["C", 0.0028, 0.8372, 0.0132], ["C", 0.0015, 0.3352, 0.0143], ["Si", 0.1654, 0.6666, 0.0565], ["Si", 0.3334, 0.9999, 0.0568], ["Si", 0.1663, 0.1675, 0.0561], ["Si", 0.3332, 0.5005, 0.0567], ["Si", 0.5012, 0.8338, 0.0567], ["Si", 0.4991, 0.3331, 0.057], ["Si", 0.6666, 0.667, 0.056], ["Si", 0.8345, 0.0004, 0.0565], ["Si", 0.6672, 0.1668, 0.0564], ["Si", 0.8336, 0.5002, 0.0572], ["Si", 0.0005, 0.8343, 0.0563], ["Si", 0.0004, 0.3335, 0.0567], ["C", 0.1667, 0.5, 0.0709], ["C", 0.3333, 0.8333, 0.0709], ["C", 0.1667, 1.0, 0.0709], ["C", 0.3333, 0.3333, 0.0709], ["C", 0.5, 0.6667, 0.0709], ["C", 0.5, 0.1667, 0.0709], ["C", 0.6667, 0.5, 0.0709], ["C", 0.8333, 0.8333, 0.0709], ["C", 0.6667, 1.0, 0.0709], ["C", 0.8333, 0.3333, 0.0709], ["C", 0.0, 0.6667, 0.0709], ["C", 0.0, 0.1667, 0.0709], ["Si", 0.1667, 0.5, 0.1136], ["Si", 0.3333, 0.8333, 0.1136], ["Si", 0.1667, 1.0, 0.1136], ["Si", 0.3333, 0.3333, 0.1136], ["Si", 0.5, 0.6667, 0.1136], ["Si", 0.5, 0.1667, 0.1136], ["Si", 0.6667, 0.5, 0.1136], ["Si", 0.8333, 0.8333, 0.1136], ["Si", 0.6667, 1.0, 0.1136], ["Si", 0.8333, 0.3333, 0.1136], ["Si", 0.0, 0.6667, 0.1136], ["Si", 0.0, 0.1667, 0.1136], ["C", 0.1667, 0.6667, 0.1279], ["C", 0.3333, 0.0, 0.1279], ["C", 0.1667, 0.1667, 0.1279], ["C", 0.3333, 0.5, 0.1279], ["C", 0.5, 0.8333, 0.1279], ["C", 0.5, 0.3333, 0.1279], ["C", 0.6667, 0.6667, 0.1279], ["C", 0.8333, 0.0, 0.1279], ["C", 0.6667, 0.1667, 0.1279], ["C", 0.8333, 0.5, 0.1279], ["C", 0.0, 0.8333, 0.1279], ["C", 0.0, 0.3333, 0.1279], ["Si", 0.1667, 0.6667, 0.1705], ["Si", 0.3333, 0.0, 0.1705], ["Si", 0.1667, 0.1667, 0.1705], ["Si", 0.3333, 0.5, 0.1705], ["Si", 0.5, 0.8333, 0.1705], ["Si", 0.5, 0.3333, 0.1705], ["Si", 0.6667, 0.6667, 0.1705], ["Si", 0.8333, 0.0, 0.1705], ["Si", 0.6667, 0.1667, 0.1705], ["Si", 0.8333, 0.5, 0.1705], ["Si", 0.0, 0.8333, 0.1705], ["Si", 0.0, 0.3333, 0.1705], ["C", 1.0, 0.5, 0.1845], ["C", 0.1667, 0.8333, 0.1845], ["C", 0.0, 0.0, 0.1845], ["C", 0.1667, 0.3333, 0.1845], ["C", 0.3333, 0.6667, 0.1845], ["C", 0.3333, 0.1667, 0.1845], ["C", 0.5, 0.5, 0.1845], ["C", 0.6667, 0.8333, 0.1845], ["C", 0.5, 1.0, 0.1845], ["C", 0.6667, 0.3333, 0.1845], ["C", 0.8333, 0.6667, 0.1845], ["C", 0.8333, 0.1667, 0.1845], ["Si", 1.0, 0.5, 0.2273], ["Si", 0.1667, 0.8333, 0.2273], ["Si", 0.0, 0.0, 0.2273], ["Si", 0.1667, 0.3333, 0.2273], ["Si", 0.3333, 0.6667, 0.2273], ["Si", 0.3333, 0.1667, 0.2273], ["Si", 0.5, 0.5, 0.2273], ["Si", 0.6667, 0.8333, 0.2273], ["Si", 0.5, 1.0, 0.2273], ["Si", 0.6667, 0.3333, 0.2273], ["Si", 0.8333, 0.6667, 0.2273], ["Si", 0.8333, 0.1667, 0.2273], ["C", 0.1667, 0.6667, 0.2415], ["C", 0.3333, 0.0, 0.2415], ["C", 0.1667, 0.1667, 0.2415], ["C", 0.3333, 0.5, 0.2415], ["C", 0.5, 0.8333, 0.2415], ["C", 0.5, 0.3333, 0.2415], ["C", 0.6667, 0.6667, 0.2415], ["C", 0.8333, 0.0, 0.2415], ["C", 0.6667, 0.1667, 0.2415], ["C", 0.8333, 0.5, 0.2415], ["C", 0.0, 0.8333, 0.2415], ["C", 0.0, 0.3333, 0.2415], ["H", 0.1667, 0.6667, 0.2657], ["H", 0.3333, 0.0, 0.2657], ["H", 0.1667, 0.1667, 0.2657], ["H", 0.3333, 0.5, 0.2657], ["H", 0.5, 0.8333, 0.2657], ["H", 0.5, 0.3333, 0.2657], ["H", 0.6667, 0.6667, 0.2657], ["H", 0.8333, 0.0, 0.2657], ["H", 0.6667, 0.1667, 0.2657], ["H", 0.8333, 0.5, 0.2657], ["H", 0.0, 0.8333, 0.2657], ["H", 0.0, 0.3333, 0.2657], ["Al", 0.1126, 0.8533, 0.7525], ["Hf", 0.6182, 0.977, 0.8191], ["O", 0.354, 0.7405, 0.9106], ["O", 0.9153, 0.4143, 0.7631], ["O", 0.5074, 0.5048, 0.6537], ["O", 0.0108, 0.0048, 0.9601], ["O", 0.4746, 0.4762, 0.9628], ["O", 0.1989, 0.7366, 0.7615], ["O", 0.1658, 0.3679, 0.9612], ["O", 0.6422, 0.2795, 0.7532], ["O", 0.3362, 0.1624, 0.9622], ["Al", 0.353, 0.8507, 0.9424], ["O", 0.7767, 0.8618, 0.8], ["Hf", 0.3073, 0.0224, 0.8066], ["O", 0.24, 0.1345, 0.7073], ["O", 0.6965, 0.8644, 0.9626], ["Hf", 0.3508, 0.8688, 0.8748], ["O", 0.853, 0.1655, 0.6568], ["O", 0.9407, 0.682, 0.7446], ["O", 0.9831, 0.1847, 0.7601], ["O", 0.2318, 0.1402, 0.9047], ["O", 0.8538, 0.6561, 0.9637], ["Al", 0.6918, 0.7548, 0.8338], ["O", 0.5675, 0.4811, 0.7645], ["O", 0.899, 0.1406, 0.9109], ["Hf", 0.9186, 0.3934, 0.8137], ["O", 0.0463, 0.3475, 0.8502], ["Al", 0.4484, 0.4021, 0.8163], ["Hf", 0.7679, 0.1689, 0.7512], ["O", 0.2467, 0.9708, 0.8523], ["Hf", 0.421, 0.5417, 0.7451], ["Hf", 0.6287, 0.5928, 0.6885], ["Al", 0.1329, 0.2474, 0.8452], ["O", 0.9867, 0.4829, 0.6538], ["O", 0.8125, 0.2762, 0.7076], ["Hf", 0.7672, 0.4992, 0.7597], ["O", 0.121, 0.4808, 0.7977], ["O", 0.3829, 0.8832, 0.8086], ["Al", 0.1113, 0.15, 0.7326], ["Hf", 0.282, 0.5316, 0.9303], ["O", 0.5125, 0.683, 0.7075], ["O", 0.4942, 0.9885, 0.9631], ["O", 0.4212, 0.2352, 0.7998], ["O", 0.3663, 0.4594, 0.9027], ["O", 0.3278, 0.9597, 0.9134], ["O", 0.3235, 0.3122, 0.8507], ["Al", 0.0915, 0.5538, 0.7474], ["O", 0.5335, 0.0091, 0.8564], ["O", 0.0124, 0.0156, 0.6558], ["O", 0.3419, 0.6709, 0.6565], ["O", 0.966, 0.4698, 0.9626], ["Hf", 0.9698, 0.0053, 0.7879], ["O", 0.1648, 0.3261, 0.6554], ["Al", 0.8622, 0.7468, 0.898], ["O", 0.1544, 0.8273, 0.6573], ["Hf", 0.9687, 0.6858, 0.6936], ["Hf", 0.3251, 0.6622, 0.8077], ["O", 0.471, 0.9689, 0.6572], ["O", 0.0881, 0.458, 0.9087], ["O", 0.5163, 0.3181, 0.9107], ["Hf", 0.4376, 0.248, 0.7434], ["O", 0.7467, 0.4962, 0.7074], ["O", 0.0325, 0.0713, 0.8619], ["O", 0.1989, 0.4656, 0.7436], ["Al", 0.1723, 0.174, 0.6729], ["O", 0.1908, 0.8561, 0.9616], ["O", 0.3272, 0.0126, 0.7581], ["O", 0.7989, 0.3429, 0.9183], ["O", 0.6099, 0.559, 0.8272], ["O", 0.585, 0.0038, 0.7699], ["O", 0.2611, 0.276, 0.7552], ["O", 0.0278, 0.9728, 0.7472], ["O", 0.6593, 0.3613, 0.9646], ["O", 0.6513, 0.371, 0.8574], ["O", 0.0526, 0.8631, 0.9042], ["O", 0.6536, 0.843, 0.6582], ["Al", 0.9323, 0.3037, 0.9317], ["O", 0.8271, 0.6499, 0.6558], ["Al", 0.4898, 0.3288, 0.9492], ["O", 0.82, 0.7208, 0.8579], ["O", 0.8581, 0.1662, 0.9628], ["Al", 0.37, 0.3098, 0.8897], ["Al", 0.4049, 0.872, 0.7527], ["O", 0.7434, 0.9421, 0.8512], ["Al", 0.1616, 0.3434, 0.7785], ["O", 0.0483, 0.5481, 0.7081], ["Al", 0.4686, 0.7969, 0.6819], ["Al", 0.0804, 0.5061, 0.8701], ["Al", 0.8619, 0.018, 0.881], ["Al", 0.6754, 0.3096, 0.6936], ["O", 0.3474, 0.4737, 0.7966], ["O", 0.4275, 0.7186, 0.7658], ["O", 0.5188, 0.7501, 0.8272], ["Hf", 0.8327, 0.9731, 0.6872], ["O", 0.7504, 0.014, 0.7216], ["O", 0.0322, 0.1787, 0.7], ["O", 0.5001, 0.176, 0.7053], ["O", 0.9343, 0.5133, 0.8527], ["O", 0.6647, 0.3263, 0.6555], ["Hf", 0.3226, 0.9923, 0.6876], ["Al", 0.1968, 0.9991, 0.9349], ["Al", 0.8478, 0.9969, 0.9419], ["O", 0.7898, 0.1821, 0.8052], ["O", 0.1095, 0.2001, 0.8076], ["Al", 0.139, 0.0026, 0.8775], ["O", 0.3331, 0.687, 0.9644], ["O", 0.2351, 0.6639, 0.8535], ["Hf", 0.9987, 0.3553, 0.6842], ["O", 0.4077, 0.8738, 0.7112], ["O", 0.099, 0.915, 0.7954], ["O", 0.3097, 0.1463, 0.6541], ["O", 0.4686, 0.4246, 0.7136], ["O", 0.7905, 0.5658, 0.9095], ["Al", 0.7656, 0.5406, 0.8411], ["O", 0.8157, 0.5106, 0.8041], ["Al", 0.6914, 0.3806, 0.8945], ["O", 0.8149, 0.8782, 0.9082], ["O", 0.826, 0.7889, 0.7], ["O", 0.1427, 0.8564, 0.7119], ["Al", 0.8296, 0.5002, 0.9445]]}, "definitions": "The barrier for holes is the channel's valence edge less the insulator's, and that for electrons is the insulator's conduction edge less the channel's. By our own rule, the glass's valence edge passes over one filled level for every 20 anions, which in oxides usually puts it 0.2 to 0.7 eV under the highest, and with nitrogen can put it further. Its conduction edge passes over up to as many empty levels that are spread over fewer than ten atoms.", "run_times": ["r²SCAN and HSE06 on the channel's crystal (8 atoms): 8 s on 16 vCPUs (Intel Xeon).", "melt, quench and vibrations of the glass with PET-MAD, 6 runs (108 atoms): 1,012 to 2,528 s each on 4 vCPUs (AMD EPYC, Intel Xeon).", "r²SCAN relaxation of the glass in the DFT code, 6 runs (108 atoms): 90 to 277 s each on 16 vCPUs (AMD EPYC, Intel Xeon).", "levels of the glass in the DFT code, once with HSE06 and twice with dielectric-dependent PBE0, 6 runs (108 atoms): 257 to 540 s each on 16 vCPUs (AMD EPYC, Intel Xeon).", "melt and quench of the insulator on the channel with PET-MAD, 10 runs (288 atoms): 1,234 to 1,736 s each on 16 vCPUs (AMD EPYC).", "r²SCAN relaxation of the stack in the DFT code, 10 runs (384 atoms): 197 to 408 s each on 16 vCPUs (AMD EPYC, Intel Xeon)."]}